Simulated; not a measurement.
{"formula": "TiV2AuN", "space_group": "P4/mmm", "property": "Mössbauer parameters", "of": {"nucleus": "197Au"}, "method": {"name": "r²SCAN", "program": "dft", "known_error": "Those of linear gold(I) were 11 to 38% too small, and those of square-planar gold(III) up to 1.9 mm/s off, most of all where the measured one is near zero. These runs use the DFT code's usual PAW data, as the ground state did."}, "notes": ["The hyperfine field rests on the calculated magnetic order, leaves out its orbital and dipolar parts, which can be as large, and isn't given as a value. It has hardly been tested at this nucleus, and may be several times off.", "Spin–orbit coupling is left out, which can move the gradients at and beside Au. In our tests it moved some heavy elements' by next to nothing, and Bi's in Bi₂Se₃ by over half.", "The gradients are those of the magnetic state, whose order, uneven filling of the orbitals or slight distortion can give a site a gradient or an asymmetry that the structure's symmetry forbids.", "The line was fitted to shifts from −1.47 to +2.45 mm/s, so one outside that range may be further off.", "The remaining notes are on the crystal's structure and ground state.", "r²SCAN can give a metal moments that are too large, or that the real one lacks, and can choose the wrong order."], "caution": "The crystal's structure or ground state is in some doubt; see the notes after the results.", "values": {"sites": {"Au": {"isomer_shift_mm_per_s": null, "quadrupole_splitting_mm_per_s": 0.18, "Vzz_1e21_V_per_m2": 1.73, "asymmetry": 0.22, "Vzz_axis": "at right angles to c (towards a neighbouring Ti)", "contact_hyperfine_field_T": null}}}, "structure": {"cell": {"a": 3.996, "c": 4.12}, "sites": [["Ti", "1a", 0, 0, 0], ["V", "2e", 0, 0.5, 0.5], ["Au", "1c", 0.5, 0.5, 0], ["N", "1b", 0, 0, 0.5]], "relaxed_in": "r²SCAN", "starting_structure": "a calculated one from the Alexandria database"}, "ground_state": {"method": "r²SCAN", "program": "dft", "energy_above_hull_meV_per_atom": 0, "magnetic_order": "antiferromagnetic"}, "notes_on_the_results": {"notes": ["The parameters are for atoms at rest. Velocities are for the γ ray of 77.3 keV. The splitting has the sign of eQVzz, for the ground level's tabulated quadrupole moment Q of +547 mb (Stone, IAEA, INDC(NDS)-0833, 2021).", "At Au the isomer shift comes out as +4.85 mm/s.", "At Au, a coarser mesh of k-points changes the quadrupole splitting by 0.02 mm/s.", "At Au the calculation gives a contact hyperfine field of zero.", "By Löwdin's projections in the DFT code, Au's d orbitals hold 9.52 electrons, and dxy + dx²−y² − (dxz + dyz)/2 − dz² is +0.01, with z along the axis of Vzz. These counts move charge from anions to cations, so they compare only between sites with like neighbours, and to about 0.03 electron. A positive imbalance makes Vzz more positive, but uneven p orbitals, which aren't counted, often outweigh it.", "The isomer shift is against a source in Pt, from the density at the nucleus by a straight line that is fitted to the measured shifts of 12 sites. It misses those by nearly a fifth of their range, so the shift isn't given as a value.", "The remaining notes are on the crystal's structure and ground state.", "In its magnetic order, a distortion strains the crystal by up to 0.8%, which is averaged out in the structure that is given."]}, "run_times": {"this_property": ["r²SCAN single point with electric field gradients (10 atoms, 2,970 k-points, spin-polarised): 3.4 min on 16 vCPUs (Intel Xeon).", "r²SCAN single point with electric field gradients on a coarser k-mesh as a check (10 atoms, 1,408 k-points, spin-polarised): 70 s on 16 vCPUs (Intel Xeon).", "r²SCAN single point (10 atoms, 686 k-points, spin-polarised): 44 s on 16 vCPUs (AMD EPYC).", "Together these used 84 vCPU-minutes."]}}